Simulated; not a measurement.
{"reaction": "[ZnMe(OMe)]2 → 2 ZnMe(OMe)", "what": "Splitting the dimer of methoxo(methyl)zinc, in the gas", "ligands": {"Me": "methyl", "OMe": "methoxo"}, "about": "Each species is calculated as one uncharged molecule in vacuum, in its lowest form found, whatever its form in a real solid, liquid or vapour. Molecules are chosen to fill series, and some have never been made.", "series": ["Splitting the dimer of Zn(OMe)Z, in the gas", "Splitting the dimer of ZnMeZ, in the gas"], "method": {"program": "The DFT code, in Gaussian basis sets, with all electrons and scalar relativity (X2C).", "structures": "Shapes, conformers and spins were searched with the learned potential OrbMol-v2. The lowest few of each spin were then relaxed in PBE0-D3(BJ), which also gave the harmonic vibrations. That used x2c-TZVPPall on C and H, and the energies' basis on other atoms.", "energies": "Single points on those structures, each with a search for lower electronic states, in x2c-TZVPPall (quadruple zeta from K on) with added diffuse functions, and with no counterpoise correction. Open shells are unrestricted, and so is a singlet where that lowers it. Each species has the spin that is lowest in ωB97M-V, which is the main method. ωB97M(2) is a double hybrid.", "CCSD(T)": "On restricted Hartree–Fock orbitals, in x2c-TZVPPall, plus MP2's change on going to x2c-QZVPPall with added diffuse functions. Hf to Hg instead have cc-pwCVTZ-PP and cc-pwCVQZ-PP, with core potentials. The valence is correlated, with any shells just under it, and the rest is frozen. It isn't extrapolated to a complete basis.", "thermal_terms": "An ideal gas at 1 bar, of rigid rotors with PBE0-D3(BJ)'s unscaled harmonic vibrations. The entropy of modes under about 100 cm⁻¹ is damped by Grimme's formula. Only one conformer counts, so entropies and free energies of floppy molecules are rough. All the methods share these terms, and the spin–orbit shift.", "charges_and_bond_orders": "Intrinsic charges and spin populations come from the DFT code's own form of intrinsic atomic orbitals, and bond orders are Wiberg–Mayer indices in similar orbitals.", "spin_orbit_coupling": "Only degenerate radicals' first-order lowering is counted, from their PBE0 orbitals, or for a free atom from the DFT code's built-in PBE atom."}, "check_against_measurements": "This reaction counts as unchecked, as the check had too few cases like it. On 20 measured enthalpies of splitting dimers (halides of Li, Na, K, Al, Ga, In, Sn and Fe, and Al2Me6), ωB97M-V is off by a mean of 5 kJ/mol (3.1%), and passes the marks that were set beforehand.", "check_of_the_search": "Of 139 random reactions that were searched again, with 2.5 times the effort and other random starts, 0 of 263 species and 2 of 32 saddles came out over 4 kJ/mol lower. The largest fall in a barrier was 41 kJ/mol (13%). The reaction enthalpies moved by a mean of 0.1 kJ/mol (0.04%). That leaves out 1 whose repeat hadn't ended.", "products_less_reactants": {"enthalpy_at_298_K_kJ_per_mol": {"ωB97M-V": 154.6, "PBE0-D3(BJ)": 148.1, "r²SCAN-D4": 151.5, "ωB97M(2)": 156.8, "CCSD(T)": 170.2}, "agreement": "The 5 values agree on its sign. They span 22 kJ/mol, or 14% of ωB97M-V's.", "its_parts_kJ_per_mol": {"ωB97M-V electronic energy": 159.9, "spin–orbit shift": 0.0, "PBE0-D3(BJ) zero-point energy": -3.7, "heating to 298 K": -1.7}, "PBE0-D3(BJ)_entropy_at_298_K_J_per_mol_K": 169, "ωB97M-V_Gibbs_energy_at_1_bar_kJ_per_mol": {"298 K": 104, "500 K": 67, "700 K": 31}, "D3(BJ)_dispersion's_part_of_PBE0's_value_kJ_per_mol": 13.9}, "ceilings_on_the_rate": {"method": "A rough ceiling, as no path was searched: the equilibrium constant, times the rate at which the two products would rejoin if every collision of hard spheres 5 Å across did so, and at most kT/h. A barrier to rejoining, a change of spin or the need to line up makes the real rate lower, perhaps by powers of ten. It's the forward rate alone, in the high-pressure limit, so a small molecule at a reactor's pressure can be far slower, and a surface far faster. The rates aren't checked against measurements, and an error of 10 kJ/mol changes one 8-fold at 300 °C. The methods share their entropies, whose error can be tenfold too, and isn't in the spread.", "200 °C": {"log10_of_the_rate_per_s": {"ωB97M-V": 1.4, "PBE0-D3(BJ)": 2.2, "r²SCAN-D4": 1.8, "ωB97M(2)": 1.2, "CCSD(T)": -0.3}, "spread_across_methods_in_powers_of_ten": 2.4, "in_ωB97M-V": {"set_by": "the products' parting", "ΔH_kJ_per_mol": 152, "log10_of_the_prefactor_of_exp(−ΔH/RT)_per_s": 18.2}}, "300 °C": {"log10_of_the_rate_per_s": {"ωB97M-V": 4.4, "PBE0-D3(BJ)": 5.0, "r²SCAN-D4": 4.7, "ωB97M(2)": 4.2, "CCSD(T)": 3.0}, "spread_across_methods_in_powers_of_ten": 2.0, "in_ωB97M-V": {"set_by": "the products' parting", "ΔH_kJ_per_mol": 150, "log10_of_the_prefactor_of_exp(−ΔH/RT)_per_s": 18.1}}, "400 °C": {"log10_of_the_rate_per_s": {"ωB97M-V": 6.6, "PBE0-D3(BJ)": 7.1, "r²SCAN-D4": 6.8, "ωB97M(2)": 6.4, "CCSD(T)": 5.3}, "spread_across_methods_in_powers_of_ten": 1.7, "in_ωB97M-V": {"set_by": "the products' parting", "ΔH_kJ_per_mol": 148, "log10_of_the_prefactor_of_exp(−ΔH/RT)_per_s": 18.1}}}, "species": [{"species": "[ZnMe(OMe)]2", "name": "methoxo(methyl)zinc dimer", "formula": "C4H12O2Zn2", "spin": "singlet", "starts_relaxed": {"by the learned potential": 64, "by DFT, until clearly higher": 1}, "in_PBE0-D3(BJ)": {"bonds_to_the_centre": [{"ligand": "Me", "count": 2, "distances_Å": {"Zn–C": 1.931}, "bond_order": 0.66, "relaxed_force_constant_N_per_m": 225, "ligand's_intrinsic_charge_e": -0.55}, {"ligand": "OMe", "count": 2, "binds": "bridging", "distances_Å": {"Zn–O": [1.943, 1.943]}, "sum_of_those_bonds'_orders": 0.4, "ligand's_intrinsic_charge_e": -0.78}], "angles_degrees": {"C–Zn–O": [140], "O–Zn–O": [80]}, "distance_between_the_centres_Å": 2.975, "bond_order_between_the_centres": 0.0, "centre's_charge_e": {"intrinsic": 1.33, "Bader": 1.06}, "dipole_moment_D": 0.12, "highest_filled_level_eV": -7.17, "orbital_gap_eV": 6.69, "zero_point_energy_kJ_per_mol": 406.4, "entropy_at_298_K_J_per_mol_K": 525, "strongest_harmonic_infrared_bands_[cm⁻¹,km/mol]": [[502, 118], [581, 146], [712, 90], [1128, 482], [2999, 211]], "atoms_Å": "Zn 0.000 0.000 0.000; C 1.895 -0.254 -0.268; H 2.083 -1.114 -0.914; H 2.339 0.622 -0.746; H 2.412 -0.422 0.678; C -1.825 0.209 -2.424; O -1.626 0.240 -1.037; H -2.111 -0.792 -2.767; H -0.913 0.499 -2.956; H -2.618 0.905 -2.720; Zn -2.925 0.366 0.402; C -4.824 0.582 0.673; H -5.032 1.481 1.256; H -5.235 -0.270 1.219; H -5.355 0.664 -0.277; C -1.114 0.083 2.827; O -1.292 0.184 1.441; H -1.829 0.719 3.360; H -1.255 -0.947 3.177; H -0.107 0.400 3.116"}}, {"species": "ZnMe(OMe)", "name": "methoxo(methyl)zinc", "formula": "C2H6OZn", "spin": "singlet", "starts_relaxed": {"by the learned potential": 24, "by DFT, until clearly higher": 1}, "in_PBE0-D3(BJ)": {"bonds_to_the_centre": [{"ligand": "Me", "count": 1, "distances_Å": {"Zn–C": 1.904}, "bond_order": 0.68, "relaxed_force_constant_N_per_m": 245, "ligand's_intrinsic_charge_e": -0.52}, {"ligand": "OMe", "count": 1, "distances_Å": {"Zn–O": 1.765}, "bond_order": 0.4, "relaxed_force_constant_N_per_m": 344, "ligand's_intrinsic_charge_e": -0.76}], "angles_degrees": {"C–Zn–O": [175]}, "centre's_charge_e": {"intrinsic": 1.28, "Bader": 0.99}, "dipole_moment_D": 1.58, "highest_filled_level_eV": -7.15, "orbital_gap_eV": 6.59, "zero_point_energy_kJ_per_mol": 201.4, "entropy_at_298_K_J_per_mol_K": 347, "strongest_harmonic_infrared_bands_[cm⁻¹,km/mol]": [[720, 66], [1145, 225], [2974, 131], [3020, 67], [3055, 62]], "atoms_Å": "Zn 0.000 0.000 0.000; C 0.832 0.024 -1.712; H 0.107 -0.224 -2.490; H 1.645 -0.703 -1.758; H 1.242 1.012 -1.930; C -0.390 0.063 2.814; O -0.901 -0.039 1.517; H 0.323 -0.737 3.055; H 0.115 1.021 2.998; H -1.216 -0.011 3.529"}}], "notes_on_the_results": {"remarks": ["The dimer is bridged by 2 OMe."]}, "run_times": ["search over shapes, conformers and spins, with the learned potential OrbMol-v2, 2 runs (10 to 20 atoms): 36 to 371 s each on 4 vCPUs (AMD EPYC).", "PBE0-D3(BJ) relaxations and vibrations, in the DFT code (20 atoms): 315 s on 8 vCPUs (AMD EPYC).", "single points in four functionals, with PBE0's charges and bond orders, in the DFT code (20 atoms): 149 s on 8 vCPUs (AMD EPYC).", "PBE0-D3(BJ) relaxations and vibrations, in the DFT code (10 atoms): 51 s on 4 vCPUs (AMD EPYC).", "single points in four functionals, with PBE0's charges and bond orders, in the DFT code (10 atoms): 49 s on 4 vCPUs (AMD EPYC).", "CCSD(T) in a triple-zeta basis, and MP2 in a quadruple-zeta one, in the DFT code (20 atoms): 29 s on one H100.", "CCSD(T) in a triple-zeta basis, and MP2 in a quadruple-zeta one, in the DFT code (10 atoms): 55 s on 8 vCPUs (AMD EPYC)."]}